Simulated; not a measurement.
{"formula": "Ag2CuGeTe4", "space_group": "I-4", "property": "Bader charges", "method": {"name": "r²SCAN+rVV10, with Bader's analysis of the density", "program": "our DFT code", "known_error": "In our tests on over 100 crystals, our DFT code's and VASP's mean charges of an element differed by 0.01 e in the median, and by about 0.3 e at most, in perchlorates, where our DFT code's match a calculation with all the electrons."}, "notes": ["A Bader charge is not an oxidation state: in a salt it's usually smaller, and in an alloy it also counts how the atoms share the space.", "Our own script averages the atoms' charges, and gives any maximum of the density on a bond between two like atoms of a non-metal or metalloid to those atoms.", "Electrons between the atoms, as in an electride, count as an atom's unless the density has a maximum there.", "The values leave out spin–orbit coupling."], "values": {"mean_charges_e": {"Ag": 0.12, "Cu": 0.21, "Ge": 0.42, "Te": -0.22}, "mean_basin_volumes_Å3": {"Ag": 24.5, "Cu": 16.6, "Ge": 21.1, "Te": 36.0}}, "structure": {"cell": {"a": 6.226, "c": 11.894}, "sites": [["Ag", "2a", 0, 0, 0], ["Ag", "2c", 0, 0.5, 0.25], ["Cu", "2b", 0, 0, 0.5], ["Ge", "2d", 0, 0.5, 0.75], ["Te", "8g", 0.2275, 0.2454, 0.6208]], "relaxed_in": "r²SCAN+rVV10", "starting_structure": "a calculated one from the Alexandria database"}, "ground_state": {"method": "r²SCAN+rVV10", "program": "our DFT code", "energy_above_hull_meV_per_atom": 15, "magnetic_order": "none"}, "run_times": {"this_property": ["Our DFT code, r²SCAN+rVV10 single point with Bader charges (8 atoms, 432 k-points): 25 s on 16 vCPUs (AMD EPYC)."]}}